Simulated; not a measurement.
{"formula": "Dy3Ni13B2", "space_group": "P6/mmm", "property": "altermagnetism and spin splitting", "method": {"name": "r²SCAN", "program": "our DFT code", "known_error": "Its classing of a given order agreed with a second analysis for all 137 antiferromagnets in our tests, so it is as sure as the calculated order and structure."}, "notes": ["The class leaves out the moments of the 4f electrons that are held in the core, and so holds only while those have no order of their own.", "The remaining notes are on the crystal's structure and ground state.", "Dy is calculated as trivalent, with its 4f electrons held in the core, so their moment and levels are left out. Its PAW file is pslibrary's, regenerated with an added f projector that was set by agreement with VASP."], "caution": "The crystal's structure or ground state is in some doubt; see the notes after the results.", "values": {"is_altermagnet_without_4f_moments": false, "largest_spin_moment_within_a_sphere_without_4f_moments_μB": 0.49}, "structure": {"cell": {"a": 4.895, "c": 10.793}, "sites": [["Dy", "1a", 0, 0, 0], ["Dy", "2e", 0, 0, 0.3274], ["Ni", "3g", 0.5, 0, 0.5], ["Ni", "4h", "1/3", "2/3", 0.3198], ["Ni", "6i", 0.5, 0, 0.134], ["B", "2c", "1/3", "2/3", 0]], "relaxed_in": "r²SCAN", "starting_structure": "a calculated one from the Materials Project"}, "ground_state": {"method": "r²SCAN", "program": "our DFT code", "energy_above_hull_meV_per_atom": 3, "magnetic_order_without_4f_moments": "antiferromagnetic", "kind_of_order_is_decided_in_this_method": false}, "notes_on_the_results": {"notes": ["In the calculated order, spins are parallel out to 6.86 Å, and opposed in all of the Ni2–Ni2 pairs at 6.90 Å and in none of the Ni1–Ni2 pairs at 7.33 Å. An element's sites are numbered as they come in the structure. The real crystal's pattern can be another.", "It isn't an altermagnet, since a translation takes one spin's atoms to the other's, which makes the two spins' bands the same at every k-point. None of the orders that were searched is one.", "The remaining notes are on the crystal's structure and ground state.", "The magnetic order is undecided, since the lowest states are too close to rank with confidence. DFT often gives a metal weak moments, outside its 4f shells, that the real one lacks, so this one's may not be real. In the real crystal, ordered 4f spins can induce such weak moments, and set their order."]}}